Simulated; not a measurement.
{"film": "hydrogenated amorphous silicon carbonitride (SiCN:H) with 39% H", "guest": "Ni", "charge": "0", "method": "Plane-wave PAW DFT in our DFT code, at Γ, in fixed periodic cells with one added atom of the guest. Many starts were proposed by a learned potential, and r²SCAN found every structure here, with a cutoff of 330 eV, coarse grids and a held total spin. Energies are single points at those structures, with a free spin and the program's search for lower electronic states, in r²SCAN, r²SCAN+rVV10 and PBEsol at 570 eV, and in HSE06 and DD-PBE0 at 510 eV. (The cutoffs are smooth, and the program's warnings quote their upper ends, 10% higher.) Another method may prefer another site, spin or path than r²SCAN's. DD-PBE0 is PBE0 with 1/ε∞ of exact exchange, here 0.3. A full shell with a wide gap was tested for a magnetic state only in r²SCAN. There is no spin–orbit coupling, and no thermal or zero-point term. A cell's highest filled and lowest empty Kohn–Sham levels are given where they lie at the guest, shifted for its images, which can put them outside the gap.", "cells": "The film is modelled by 5 periodic cells, with no surface, which were chosen from 12 for a low energy and a wide gap. Each was built from chosen groups, with no dangling bond, by Wooten, Winer and Weaire's bond switching on our own rough springs, at a chosen 1.9 g/cm³, so its chemistry is assumed, and a deposited film has more defects. The learned potential PET-MAD-S 1.6 then relaxed each, with or without a brief anneal, and kept whichever of 50 or more local disturbances lowered it, and r²SCAN+rVV10 relaxed it to zero stress. This record uses 4 of them.", "check_against_measurements": "This film and charge haven't been checked. In the method's main check, which it missed, singly charged ions' barriers in SiO₂ and As₂Se₃ were about a quarter too low. Six looser comparisons were from 56% too low to 31% too high, and four disputed or doubtful measurements were missed by factors of 2 to 9.", "known_errors": "Cells' barriers scatter by a median 21% of their mean. A missed chain leaves a barrier too high, and a missed site too low. Searched twice as hard from another seed, 11 barriers under 2.8 eV moved by a mean of 7% (37% at worst). Higher ones are usually too high: 11 moved by a mean of 12% (39% at worst), mostly downwards. The RPA, at r²SCAN's structures, differed from 113 full shells' barriers by a mean of 4%, and VASP's r²SCAN from 14 barriers by 1%. In cells four times as large, 9 barriers at charge +1 moved by a mean of 1.4%, and 3 other saddles weren't found again. Real films have rarer and deeper traps, and other defects, than a few small cells do.", "film_alone": {"atoms_in_a_cell": {"Si": 36, "N": 22, "C": 28, "H": 54}, "density_g_per_cm3": 1.89, "r²SCAN_permittivity_at_Γ_as_a_median_of_three_cells": {"static": 4.92, "optical": 3.31}, "gap_at_Γ_eV": {"r²SCAN": 4.04, "r²SCAN+rVV10": 3.95, "PBEsol": 3.52, "HSE06": 4.76, "DD-PBE0": 5.89}}, "definitions": "A cell's barrier is the highest top on the lowest chain of hops found that takes the guest from its lowest site to a site at least 10 Å away, and counts from the lowest site. The search, in r²SCAN, pulled the guest from the low sites in many directions, ran elastic bands between some of them, converged the saddles that mattered, and relaxed to both sides of each. The other methods were run only at the first site and r²SCAN's one or two highest tops, so they can miss their own highest. It's that atom's own barrier, with no field and no other defect. The charge is the whole cell's, and the barrier has no correction for its images. The film's strain energy is that of its atoms as they stand, with the guest taken away, over the untouched film. Its lasting change compares the last site with the first, each emptied and relaxed. Two of the film's atoms count as bonded up to 0.33 Å over their covalent radii's sum, unless both are Si, Ge, B or P and they share two or more N, O or C neighbours. A bond is listed as broken or made only if their distance also changes by over 0.5 Å, and a metal's contacts with metals, Si or Ge aren't listed.", "this_charge's_mean_energy_over_the_stablest_at_mid-gap_eV": {"r²SCAN": 0.0, "HSE06": 0.0}, "mean_barrier_eV": {"r²SCAN": 1.82, "r²SCAN+rVV10": 1.8, "PBEsol": 1.52, "HSE06": 1.78, "DD-PBE0": 1.81}, "methods_spread_percent_of_r²SCAN's": 16, "methods_agree_on_the_cells'_order": true, "rates": {"about": "log₁₀ of the rate a second of such a move, from each method's mean barrier, with an assumed prefactor of 10¹³ a second, no field, and the film and the charge unchanged. An error of 0.2 eV is 1.5 powers of ten at 400 °C.", "100 °C": {"r²SCAN": -11.6, "r²SCAN+rVV10": -11.3, "PBEsol": -7.5, "HSE06": -11.0, "DD-PBE0": -11.4, "r²SCAN's_slowest_and_fastest_cells": [-17.7, -7.3]}, "400 °C": {"r²SCAN": -0.6, "r²SCAN+rVV10": -0.5, "PBEsol": 1.6, "HSE06": -0.3, "DD-PBE0": -0.6, "r²SCAN's_slowest_and_fastest_cells": [-4.0, 1.7]}}, "by_cell": {"cell 1": {"search": "3 paths that a learned potential proposed, 262 pulls (22 of them drawing together atoms of the film that had lost a bond) and 17 bands met 126 sites and 23 converged saddles, in 11,338 force calls, of which the last 3,733 gained little or nothing.", "barrier_eV": {"r²SCAN": 1.55, "r²SCAN+rVV10": 1.55, "PBEsol": 1.28, "HSE06": 1.51, "DD-PBE0": 1.53}, "r²SCAN": {"lowest_site": {"film's_bonds_changed": "none", "neighbours_Å": "H 1.46, N 1.91, Si 2.11", "guest's_Bader_charge_e": -0.19, "cell's_moment_μB": 0, "highest_filled_level": {"over_the_film's_valence_edge_eV": 1.12, "share_on_the_guest": 0.88}, "lowest_empty_level": {"over_the_film's_valence_edge_eV": 3.49, "share_on_the_guest": 0.27}, "film's_strain_energy_eV": 1.48, "atoms_within_3.6_Å_of_the_guest_xyz": "H 0.55 0.77 -1.11; N -0.45 -0.95 1.60; Si -0.58 -0.38 -1.99; H 0.07 2.17 0.78; Si -0.84 -2.65 1.00; H 0.43 -1.26 -2.68; Si -2.05 -0.28 2.19; Si 0.88 -0.89 2.81; N -3.01 0.04 0.72; H 0.57 -2.99 -1.09; C -2.18 -1.44 -1.92; H 2.85 -0.57 1.50; C -0.06 2.93 1.57; H 1.02 0.55 3.17; N -0.93 0.87 -3.18; C -0.33 -3.39 -0.64; Si -3.20 -1.34 -0.36; H -0.77 1.83 -2.90"}, "highest_top": {"distance_from_the_lowest_site_Å": 10.2, "film's_bonds_changed_since_then": "none", "neighbours_Å": "H 1.60, H 1.92, N 1.97, Si 2.45", "guest's_Bader_charge_e": 0.19, "cell's_moment_μB": 0, "highest_filled_level": {"over_the_film's_valence_edge_eV": 1.9, "share_on_the_guest": 0.75}, "film's_strain_energy_eV": 0.51, "atoms_within_3.6_Å_of_the_guest_xyz": "H 0.53 1.33 -0.70; H 1.02 -0.34 1.59; N -0.44 -1.92 0.09; C -0.01 2.05 0.04; H -0.35 -0.59 -2.24; Si 0.90 -1.83 1.27; Si -2.04 -1.19 0.65; Si -1.75 1.81 0.79; H 0.71 2.43 0.77; H -1.27 0.10 2.32; C -2.18 0.29 1.73; H -0.18 2.85 -0.69; H 2.88 -1.52 0.00; N -3.03 -0.91 -0.81; N -2.96 1.94 -0.49; C 2.63 -2.32 0.71"}, "hops": [{"top_eV": 0.84, "neighbours_at_the_top_Å": "H 1.60, H 1.75, N 1.90, Si 2.06", "next_site_eV": 0.37, "neighbours_there_Å": "H 1.48, N 1.88, Si 2.13", "guest_moves_Å": 0.6, "film's_largest_move_Å": 2.2}, {"top_eV": 0.89, "neighbours_at_the_top_Å": "H 1.48, H 1.68, Si 2.15, Si 2.53, N 2.54", "next_site_eV": 0.56, "neighbours_there_Å": "H 1.46, N 2.04, Si 2.17, Si 2.33", "guest_moves_Å": 3.5, "film's_largest_move_Å": 2.0, "lesser_sites_passed": 2}, {"top_eV": 1.13, "neighbours_at_the_top_Å": "H 1.48, Si 2.13, Si 2.29, N 2.38, C 2.45, Si 2.78", "next_site_eV": 0.08, "neighbours_there_Å": "H 1.68, C 1.94, N 2.04, Si 2.17", "guest_moves_Å": 2.8, "film's_largest_move_Å": 0.9, "lesser_sites_passed": 1}, {"top_eV": 0.48, "neighbours_at_the_top_Å": "H 1.51, N 1.99, C 2.39, Si 2.66", "next_site_eV": 0.05, "neighbours_there_Å": "H 1.45, N 2.06, Si 2.13, N 2.13", "guest_moves_Å": 1.4, "film's_largest_move_Å": 1.0}, {"top_eV": 1.1, "neighbours_at_the_top_Å": "H 1.46, H 1.69, H 1.74, H 1.95", "next_site_eV": 0.9, "neighbours_there_Å": "H 1.47, H 1.64, H 1.75, H 2.02, Si 2.23", "guest_moves_Å": 2.7, "film's_largest_move_Å": 1.7, "lesser_sites_passed": 2}, {"top_eV": 1.55, "neighbours_at_the_top_Å": "H 1.60, H 1.92, N 1.97, Si 2.45", "next_site_eV": 0.0, "neighbours_there_Å": "H 1.46, N 1.91, Si 2.11", "guest_moves_Å": 3.8, "film's_largest_move_Å": 1.8}], "film's_bonds_changed_at_the_end": "none", "lasting_change_in_the_film_eV": 0.0}}, "cell 2": {"search": "4 paths that a learned potential proposed, 272 pulls (23 of them drawing together atoms of the film that had lost a bond) and 16 bands met 126 sites and 33 converged saddles, in 12,237 force calls, of which the last 3,714 gained little or nothing.", "barrier_eV": {"r²SCAN": 1.5, "r²SCAN+rVV10": 1.5, "PBEsol": 1.25, "HSE06": 1.42, "DD-PBE0": 1.44}, "r²SCAN": {"lowest_site": {"film's_bonds_changed": {"broken": {"Si–H": 1}}, "neighbours_Å": "H 1.46, N 1.89, Si 2.16", "guest's_Bader_charge_e": -0.1, "cell's_moment_μB": 0, "highest_filled_level": {"over_the_film's_valence_edge_eV": 1.0, "share_on_the_guest": 0.84}, "lowest_empty_level": {"over_the_film's_valence_edge_eV": 3.27, "share_on_the_guest": 0.35}, "film's_strain_energy_eV": 2.95, "atoms_within_3.6_Å_of_the_guest_xyz": "H 0.09 -1.45 -0.10; N 0.08 1.88 0.14; Si -1.66 -0.82 1.12; H -0.36 2.23 0.99; Si -1.11 1.95 -1.28; H 1.57 -0.60 2.04; H 2.61 -1.01 -0.44; N 1.83 1.39 -1.73; Si 1.81 2.26 -0.18; H -2.23 -0.18 -1.91; H -0.81 0.07 -2.91; C -1.67 0.58 -2.46; H 0.04 0.96 3.00; C -2.34 -2.38 0.26; C -1.13 -1.44 2.85; N -3.06 0.31 1.42; H -0.29 -2.12 2.65; H -1.49 -3.06 0.21; H -2.63 -2.13 -0.76; H 2.72 0.96 -1.94"}, "highest_top": {"distance_from_the_lowest_site_Å": 10.6, "film's_bonds_changed_since_then": {"made": {"Si–H": 1}}, "neighbours_Å": "H 1.52, H 1.90, H 1.96, Si 2.20", "guest's_Bader_charge_e": 0.02, "cell's_moment_μB": 0, "highest_filled_level": {"over_the_film's_valence_edge_eV": 1.51, "share_on_the_guest": 0.72}, "film's_strain_energy_eV": 0.67, "atoms_within_3.6_Å_of_the_guest_xyz": "H -0.95 0.54 1.05; H 1.47 1.08 0.52; H 0.56 -1.68 -0.84; Si 2.03 -0.36 0.77; Si -0.64 -0.82 1.99; C 1.66 -1.40 -0.78; H -2.24 -0.19 -0.71; C 1.17 -1.16 2.22; H -0.95 -2.63 0.55; H 0.90 1.37 -2.43; N -1.23 -2.40 1.49; Si 2.22 -0.74 -2.46; H -1.36 2.34 2.06; H -1.82 -0.76 -2.77; C 1.96 1.11 -2.56; H 2.51 1.63 -1.77; H -0.98 3.41 -0.29; Si -3.56 0.09 -0.02; H 1.64 -0.71 3.09"}, "hops": [{"top_eV": 0.87, "neighbours_at_the_top_Å": "H 1.48, H 2.04, C 2.13, Si 2.25, N 2.34", "next_site_eV": 0.71, "neighbours_there_Å": "H 1.58, C 1.90, Si 2.15", "guest_moves_Å": 1.6, "film's_largest_move_Å": 1.3, "lesser_sites_passed": 1}, {"top_eV": 1.24, "neighbours_at_the_top_Å": "C 1.87, H 1.98, Si 2.09", "next_site_eV": 0.65, "neighbours_there_Å": "C 1.91, H 2.09, Si 2.15, N 2.15, Si 2.53", "guest_moves_Å": 1.8, "film's_largest_move_Å": 0.8}, {"top_eV": 1.2, "neighbours_at_the_top_Å": "H 1.58, H 1.62, C 2.27, Si 2.35, N 2.38", "next_site_eV": 0.71, "neighbours_there_Å": "H 1.46, H 1.96, N 1.99, Si 2.15", "guest_moves_Å": 3.0, "film's_largest_move_Å": 1.6, "lesser_sites_passed": 5}, {"top_eV": 1.48, "neighbours_at_the_top_Å": "H 1.60, H 1.69, H 2.10, C 2.12, Si 2.56", "next_site_eV": 1.01, "neighbours_there_Å": "H 1.47, H 1.75, H 1.96", "guest_moves_Å": 2.6, "film's_largest_move_Å": 1.0}, {"top_eV": 1.37, "neighbours_at_the_top_Å": "H 1.44, H 1.83, Si 2.16", "next_site_eV": 0.8, "neighbours_there_Å": "H 1.52, H 1.53, Si 2.15", "guest_moves_Å": 3.6, "film's_largest_move_Å": 0.5, "lesser_sites_passed": 2}, {"top_eV": 1.5, "neighbours_at_the_top_Å": "H 1.52, H 1.90, H 1.96, Si 2.20", "next_site_eV": 0.6, "neighbours_there_Å": "H 1.48, H 1.55, Si 2.18", "guest_moves_Å": 1.8, "film's_largest_move_Å": 1.1, "lesser_sites_passed": 1}], "film's_bonds_changed_at_the_end": {"made": {"Si–H": 1}}, "lasting_change_in_the_film_eV": 0.0}}, "cell 3": {"search": "7 paths that a learned potential proposed, 397 pulls (22 of them drawing together atoms of the film that had lost a bond) and 21 bands met 111 sites and 51 converged saddles, in 15,078 force calls, of which the last 3,905 gained little or nothing.", "barrier_eV": {"r²SCAN": 1.96, "r²SCAN+rVV10": 1.93, "PBEsol": 1.68, "HSE06": 1.89, "DD-PBE0": 1.89}, "r²SCAN": {"lowest_site": {"film's_bonds_changed": {"broken": {"Si–H": 1, "Si–N": 1}, "made": {"N–H": 1}}, "neighbours_Å": "H 1.87, N 1.98, Si 2.14, Si 2.19", "guest's_Bader_charge_e": -0.47, "cell's_moment_μB": 0, "highest_filled_level": {"over_the_film's_valence_edge_eV": 1.24, "share_on_the_guest": 0.83}, "lowest_empty_level": {"over_the_film's_valence_edge_eV": 3.7, "share_on_the_guest": 0.28}, "film's_strain_energy_eV": 2.09, "atoms_within_3.6_Å_of_the_guest_xyz": "H 1.71 0.66 -0.42; N -0.31 0.13 -1.95; Si -1.57 -0.95 1.09; Si -0.13 0.81 2.03; H 2.16 -0.96 0.27; H 0.23 0.97 -2.18; C 2.44 0.09 0.21; H 0.18 -0.62 -2.43; H 1.17 -2.21 -1.52; N -1.70 0.20 2.47; H -1.13 -2.29 1.64; N -0.08 2.57 1.86; Si -1.99 0.30 -2.58; N 1.28 0.45 3.03; Si 2.63 0.74 1.96; H 1.27 3.13 -0.35; N -3.07 -1.51 0.35; H -0.97 2.95 1.53; N -3.27 0.39 -1.45"}, "highest_top": {"distance_from_the_lowest_site_Å": 7.1, "film's_bonds_changed_since_then": {"broken": {"N–H": 1}, "made": {"Si–H": 1, "Si–N": 1}}, "neighbours_Å": "H 1.53, H 1.64, N 2.29, N 2.32, Si 2.49", "guest's_Bader_charge_e": 0.14, "cell's_moment_μB": 0, "highest_filled_level": {"over_the_film's_valence_edge_eV": 2.01, "share_on_the_guest": 0.77}, "film's_strain_energy_eV": 0.73, "atoms_within_3.6_Å_of_the_guest_xyz": "H 0.89 1.24 -0.14; H 0.90 -0.29 -1.34; Si 0.19 1.90 1.15; N -1.20 -0.67 1.83; N -2.17 -0.51 -0.62; C 1.54 -1.24 -1.39; Si -2.29 0.34 0.91; H 2.38 -0.10 0.77; H 0.23 1.60 -2.04; H 2.32 -1.19 -0.64; H -2.39 -0.02 -1.48; C -1.68 2.13 0.99; Si -0.54 -2.30 1.70; C 0.90 0.95 2.75; Si 2.09 -0.46 2.18; H -1.81 2.60 0.01; C -0.79 -3.09 -0.06; Si 0.70 -2.91 -1.22; Si -2.30 -2.26 -0.77; H 1.44 2.70 -1.38; Si -0.70 0.16 3.30; C 1.26 -2.20 2.28; C 0.89 2.44 -2.27"}, "hops": [{"top_eV": 1.18, "neighbours_at_the_top_Å": "H 1.44, H 1.86, N 1.88, Si 2.23", "next_site_eV": 0.23, "neighbours_there_Å": "H 1.45, N 1.81, H 2.00, Si 2.15", "guest_moves_Å": 0.3, "film's_largest_move_Å": 3.7}, {"top_eV": 1.59, "neighbours_at_the_top_Å": "H 1.48, H 1.85, N 1.91, Si 2.31", "next_site_eV": 0.95, "neighbours_there_Å": "H 1.46, H 1.58, Si 2.18, N 2.19", "guest_moves_Å": 2.1, "film's_largest_move_Å": 1.6, "lesser_sites_passed": 1}, {"top_eV": 1.67, "neighbours_at_the_top_Å": "H 1.45, H 1.81, H 2.05, Si 2.10", "next_site_eV": 0.67, "neighbours_there_Å": "H 1.47, N 2.02, Si 2.12", "guest_moves_Å": 2.3, "film's_largest_move_Å": 0.9}, {"top_eV": 1.46, "neighbours_at_the_top_Å": "H 1.70, N 1.97, N 2.23, Si 2.67", "next_site_eV": 1.15, "neighbours_there_Å": "N 1.95, N 1.97, Si 2.70", "guest_moves_Å": 2.3, "film's_largest_move_Å": 0.9, "lesser_sites_passed": 1}, {"top_eV": 1.96, "neighbours_at_the_top_Å": "H 1.53, H 1.64, N 2.29, N 2.32, Si 2.49", "next_site_eV": 0.81, "neighbours_there_Å": "H 1.49, H 1.50, H 1.81, H 2.01, H 2.05", "guest_moves_Å": 3.6, "film's_largest_move_Å": 1.2, "lesser_sites_passed": 2}, {"top_eV": 1.34, "neighbours_at_the_top_Å": "H 1.46, H 1.65, Si 2.17, N 2.37", "next_site_eV": 0.95, "neighbours_there_Å": "H 1.46, N 1.95, Si 2.08, H 2.10", "guest_moves_Å": 3.1, "film's_largest_move_Å": 1.3, "lesser_sites_passed": 3}], "film's_bonds_changed_at_the_end": {"broken": {"Si–H": 1, "N–H": 1}, "made": {"Si–H": 1, "Si–N": 1}}, "lasting_change_in_the_film_eV": -1.39}}, "cell 4": {"search": "121 pulls and 4 bands met 59 sites and 10 converged saddles, in 5,109 force calls, of which the last 3,872 gained little or nothing.", "barrier_eV": {"r²SCAN": 2.27, "r²SCAN+rVV10": 2.24, "PBEsol": 1.86, "HSE06": 2.32, "DD-PBE0": 2.4}, "r²SCAN": {"lowest_site": {"film's_bonds_changed": {"broken": {"Si–C": 1}}, "neighbours_Å": "C 1.91, H 1.96, Si 2.10", "guest's_Bader_charge_e": -0.11, "cell's_moment_μB": 0, "highest_filled_level": {"over_the_film's_valence_edge_eV": 0.82, "share_on_the_guest": 0.84}, "lowest_empty_level": {"over_the_film's_valence_edge_eV": 2.74, "share_on_the_guest": 0.33}, "film's_strain_energy_eV": 0.98, "atoms_within_3.6_Å_of_the_guest_xyz": "C 1.85 0.34 -0.33; H -1.92 0.25 -0.26; Si -0.50 1.42 1.47; C -2.16 0.68 0.75; H -0.38 -0.04 -2.47; Si 1.79 2.22 -0.16; Si 2.08 0.12 -2.23; C 0.41 0.49 -3.03; C 0.34 2.98 0.80; Si 3.01 -0.57 0.82; H -0.50 1.32 2.96; H 1.40 -1.58 2.54; H 0.46 -3.00 -1.53; H 1.11 -3.25 0.08; N -1.08 2.85 -1.88"}, "highest_top": {"distance_from_the_lowest_site_Å": 2.5, "film's_bonds_changed_since_then": {"made": {"Si–C": 1}}, "neighbours_Å": "H 1.67, H 1.81, Si 2.21", "guest's_Bader_charge_e": 0.1, "cell's_moment_μB": 0, "highest_filled_level": {"over_the_film's_valence_edge_eV": 1.66, "share_on_the_guest": 0.82}, "film's_strain_energy_eV": 0.39, "atoms_within_3.6_Å_of_the_guest_xyz": "H -0.11 -1.58 -0.54; H 0.05 0.29 1.79; C 1.13 0.64 1.71; Si 1.69 1.41 -0.09; C 0.01 -1.45 -1.69; H -0.89 -1.02 -2.13; H 1.70 -1.74 0.80; C 0.34 2.41 -1.11; N 2.57 0.24 -1.15; Si 1.62 -0.64 -2.34; Si 2.32 -0.82 1.78; H -1.09 2.55 1.40; Si -1.40 3.00 0.02"}, "hops": [{"top_eV": 2.27, "neighbours_at_the_top_Å": "H 1.67, H 1.81, Si 2.21", "next_site_eV": 1.05, "neighbours_there_Å": "H 1.48, H 1.72, N 2.04, H 2.12, Si 2.12", "guest_moves_Å": 4.2, "film's_largest_move_Å": 1.2}, {"top_eV": 1.62, "neighbours_at_the_top_Å": "H 1.46, H 1.61, H 1.90, Si 2.16, N 2.47", "next_site_eV": 1.12, "neighbours_there_Å": "H 1.47, H 1.57, Si 2.16, N 2.32, Si 2.51", "guest_moves_Å": 2.1, "film's_largest_move_Å": 0.8, "lesser_sites_passed": 1}, {"top_eV": 2.0, "neighbours_at_the_top_Å": "H 1.93, Si 2.10, N 2.19, C 2.41", "next_site_eV": 1.53, "neighbours_there_Å": "C 1.87, N 2.08, Si 2.15", "guest_moves_Å": 2.4, "film's_largest_move_Å": 1.7, "lesser_sites_passed": 1}, {"top_eV": 2.27, "neighbours_at_the_top_Å": "H 1.50, H 1.75, H 2.02", "next_site_eV": 1.09, "neighbours_there_Å": "H 1.46, H 1.71, H 1.82, Si 2.15", "guest_moves_Å": 3.4, "film's_largest_move_Å": 1.6, "lesser_sites_passed": 1}], "film's_bonds_changed_at_the_end": {"made": {"Si–C": 1}}, "lasting_change_in_the_film_eV": 0.0}}}, "run_times": ["further relaxations at one charge, in r²SCAN at the searches' cutoff, in our DFT code, 4 runs (141 atoms): 971 to 2,288 s each on 16 vCPUs (AMD EPYC, Intel Xeon).", "a stretch of the search for hops, in r²SCAN at the searches' cutoff, in our DFT code, 10 runs (141 atoms): 209 to 7,519 s each on 16 vCPUs (AMD EPYC, AMD EPYC 9755, Intel Xeon, Intel Xeon 6975P-C).", "searches for saddles and their ends with a learned potential, and not DFT, 6 runs (141 atoms): 176 to 684 s each on one shared H100.", "saddles from proposed paths, in r²SCAN at the searches' cutoff, in our DFT code, 2 runs (141 atoms): 801 to 1,412 s each on 16 vCPUs (AMD EPYC, Intel Xeon 6975P-C).", "bands that could complete a lower chain, in r²SCAN at the searches' cutoff, in our DFT code, 4 runs (141 atoms): 43 to 69 s each on one H100.", "a stretch of the search for hops, in r²SCAN at the searches' cutoff, in our DFT code, 3 runs (141 atoms): 419 to 558 s each on one H100.", "single points in r²SCAN, with the search for lower states, in our DFT code, 13 runs (140 to 141 atoms): 62 to 792 s each on 8 vCPUs (AMD EPYC, Intel Xeon, Intel Xeon Platinum 8488C).", "single points in r²SCAN, then r²SCAN+rVV10, then PBEsol, with the search for lower states, in our DFT code, 10 runs (141 atoms): 101 to 444 s each on 8 vCPUs (AMD EPYC, Intel Xeon).", "single points in HSE06, then DD-PBE0, with the search for lower states, in our DFT code, 8 runs (141 atoms): 730 to 1,071 s each on 16 vCPUs (AMD EPYC, Intel Xeon).", "relaxations of the film with the guest taken out, in r²SCAN at the searches' cutoff, in our DFT code, 4 runs (140 atoms): 141 to 266 s each on 4 vCPUs (AMD EPYC, Intel Xeon).", "saddles from proposed paths, in r²SCAN at the searches' cutoff, in our DFT code (141 atoms): 107 s on one H100.", "single points in HSE06, then DD-PBE0, with the search for lower states, in our DFT code, 2 runs (141 atoms): 41 to 47 s each on one H100."]}